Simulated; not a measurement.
{"formula": "MgCrSe2", "space_group": "P4/mmm", "property": "plasma frequency and Fermi velocity", "method": {"name": "r²SCAN", "program": "The DFT code and BoltzTraP2 26.3.1", "known_error": "In our tests on 28 metals, its plasma frequencies missed the measured ones by 13% in the median and were mostly too high, most of all in the magnets Fe and FeSn, at 1.7 and 2.6 times the measured."}, "notes": ["BoltzTraP2 interpolated the bands from 135 irreducible k-points. The sums over the Fermi surface are at 300 K, without spin–orbit coupling. The plasma frequency is Drude's, unscreened. All electrons are taken to have one mean free path λ, which isn't calculated. Correlations that make electrons heavier are left out.", "These are the figures of the magnetic order that is given, and can change much with that order.", "The remaining notes are on the crystal's structure and ground state.", "Without a U, r²SCAN can turn an insulating sulfide or selenide with moments into a metal, as r²SCAN did GaV₄S₈ in our tests, though most such metals had no gap in HSE06 either.", "r²SCAN can give a metal moments that are too large, or that the real one lacks, and can choose the wrong order.", "r²SCAN puts the magnetic metals Cr, Fe and Co too low in energy beside many of their compounds, so this crystal's energy above the hull may be too high."], "caution": "The crystal's structure or ground state is in some doubt; see the notes after the results.", "structure": {"cell": {"a": 3.815, "c": 5.395}, "sites": [["Mg", "1a", 0, 0, 0], ["Cr", "1d", 0.5, 0.5, 0.5], ["Se", "1b", 0, 0, 0.5], ["Se", "1c", 0.5, 0.5, 0]], "relaxed_in": "r²SCAN", "starting_structure": "a calculated one from the Alexandria database"}, "values": {"plasma_frequency_eV": 3.43, "rms_fermi_velocity_1e5_m_per_s": 6.68, "resistivity_times_mean_free_path_1e-16_ohm_m2": 28.2, "lowest_plasma_frequency_eV": 3.43, "highest_plasma_frequency_eV": 3.44, "resistivity_times_mean_free_path_along_best_axis_1e-16_ohm_m2": 28.2, "resistivity_times_mean_free_path_along_worst_axis_1e-16_ohm_m2": 28.3}, "ground_state": {"method": "r²SCAN", "program": "dft", "energy_above_hull_meV_per_atom": 27, "magnetic_order": "antiferromagnetic"}, "notes_on_the_results": {"notes": ["The plasma frequency is 3.44 eV in the ab plane and 3.43 along c, with a root mean square of 3.43. On their own k-mesh, these sums have 0.20 states per eV and atom at the Fermi level.", "The resistivity times λ is 28.3 × 10⁻¹⁶ Ω m² in the ab plane and 28.2 along c, with a harmonic mean of 28.2.", "The remaining notes are on the crystal's structure and ground state.", "The Cr ions lie on a symmetry axis and, by a rough count from the net moment, may have their d level partly filled, and no run started from a Jahn–Teller distortion that alternates from ion to ion. So r²SCAN could have missed a gap that needs such a distortion, or an order of the orbitals or charges."]}, "run_times": {"this_property": ["r²SCAN single point with band energies, 3 runs (8 atoms, 1,296 k-points, spin-polarised): from 17 s (bands at 135 k-points) to 24 s (bands at 320 k-points) on 16 vCPUs (AMD EPYC), summing to 59 s.", "BoltzTraP2, band interpolation and Boltzmann transport, 2 runs (8 atoms, 4 bands): 6 s (135 irreducible k-points) and 7 s (58 irreducible k-points) on 4 vCPUs (AMD EPYC).", "Together these used 17 vCPU-minutes."]}}